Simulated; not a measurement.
{"material": "amorphous Al₀.₇Mg₀.₃O₁.₃₅ on monolayer WSe₂", "family": "amorphous insulators on monolayer channels", "design": {"channel": "WSe2", "host": "Al", "guest": "Mg", "share": 0.3, "nitrogen": 0}, "what": "one periodic stack of amorphous Al₀.₇Mg₀.₃O₁.₃₅ and monolayer WSe₂, with two interfaces", "formula": "Al44Mg19W12H8O89Se24", "method": "A stack is periodic, with one perfect trigonal prismatic sheet of 12 formula units between the two faces of a film of the insulator. The film was melted and quenched alone by the learned potential PET-MAD, with every mass set to 25 u, and four hydrogens on each face, which extra anions balance (two H₂O in an oxide). Restraints kept it within 21 Å, the anions apart, and each hydrogen on an anion near its face. That potential, with D3's dispersion, laid the sheet on the film and set the stack's height. Then r²SCAN+rVV10 relaxed its atoms for up to about eight steps at Γ, and r²SCAN at one other k-point lined up the sheet and the film's middle by the potentials at their atoms. The insulator's edges are medians over 6 cells of the glass alone, which PET-MAD quenched and r²SCAN relaxed. They are from PBE0 with 1/ε∞ of exact exchange, in one snapshot of PET-MAD's zero-point and 300 K vibrations. The sheet is cut from the 2H crystal, as r²SCAN+rVV10 relaxes that. Its edges are the free sheet's in HSE06, each moved as spin–orbit coupling moves r²SCAN's. The code is our DFT code, but for the crystal, the spin–orbit shifts and the glass's ε∞, which are VASP's.", "check_against_measurements": {"summary": "This method failed its check, against 20 barriers for holes by photoemission on MoS₂ and WS₂ of one or more layers. A change of insulator was 1.31 eV off (root mean square), where 0.5 was allowed and predicting no change gives 1.28. The values were 1.0 eV off, and the worst, one each of TiO₂ and ZnO, 2.5 eV. Three changes of channel on silica were 0.95 eV off, against 0.57. Six conduction edges by internal photoemission were from 0.4 eV too low to 1.4 eV too high. These figures are from before hydrogen was tethered to the anions in the melt. The channel's gap, which the barrier for electrons subtracts, is unchecked, as are the density, the permittivity and the bonds.", "properties": {}}, "caveats": ["The barriers rest on the dipoles of the film's faces, which the potential and the assumed amount of hydrogen set, and the standard errors leave that out. The potential feels no long-range field, and nothing keeps a film unpolarised. So a stack's barriers are for the film's middle, between faces whose own can differ by 2 eV. An insulator that is grown on a sheet may meet it quite differently, and its screening of the sheet's gap isn't included.", "A stack has a gap if r²SCAN gives it over 0.3 eV at its one k-point. The others are averaged in, and the mean is unsound if they are the majority.", "By our own rule, a cell is partly crystallised if its cations' strongest Bragg peak is over half a perfect crystal's. Glassy ones have 0.15 to 0.4 of it, and some lie between.", "The hybrid's gaps of these glasses can miss those of real films by about 2 eV either way. Silica's is 9.9 eV against a measured 8.9 (Afanas'ev and Stesmans, 2000).", "The quick quench leaves defects in some films, such as molecules of water, or silicon with under four anions."], "this_stack": {"electron_barrier_ev": 1.872, "hole_barrier_ev": 3.323, "r2scan_gap_at_one_k_point_ev": 2.254}, "mean_of_all_stacks": {"electron_barrier_ev": 1.828, "hole_barrier_ev": 3.365, "percent_with_a_gap": 100.0}, "partly_crystallised": false, "strongest_bragg_peak_of_the_cations": 0.253, "closest_pair_across_without_hydrogen": {"atoms": "Se–O", "angstrom": 2.87}, "hydrogens_on_no_anion": 0, "oxygens_with_two_or_more_hydrogens": 0, "quench_ps": 13.8, "structure_from_learned_potential": {"lattice_angstrom": [[11.424, 0.0, 0.0], [-5.712, 9.894, 0.0], [0.0, 0.0, 26.074]], "sites_fractional": [["W", 0.1867, 0.6767, 0.0532], ["Se", 0.8529, 0.3425, 0.9908], ["Se", 0.8542, 0.3447, 0.1179], ["W", 0.3538, 0.0118, 0.0532], ["Se", 0.0201, 0.6764, 0.9894], ["Se", 0.0212, 0.6775, 0.1174], ["W", 0.1866, 0.1769, 0.0537], ["Se", 0.8544, 0.8446, 0.9893], ["Se", 0.8533, 0.8435, 0.1174], ["W", 0.3541, 0.5109, 0.0537], ["Se", 0.0203, 0.1778, 0.9899], ["Se", 0.0201, 0.1772, 0.1176], ["W", 0.5216, 0.8444, 0.0527], ["Se", 0.1874, 0.5097, 0.9903], ["Se", 0.1873, 0.5113, 0.1177], ["W", 0.5198, 0.3441, 0.0535], ["Se", 0.1869, 0.0103, 0.9902], ["Se", 0.1867, 0.0101, 0.1174], ["W", 0.6872, 0.6786, 0.0529], ["Se", 0.3533, 0.3438, 0.9897], ["Se", 0.3531, 0.3439, 0.1173], ["W", 0.8538, 0.0103, 0.0537], ["Se", 0.52, 0.6767, 0.9891], ["Se", 0.5203, 0.6778, 0.1168], ["W", 0.6868, 0.1772, 0.0545], ["Se", 0.3537, 0.8442, 0.9893], ["Se", 0.3546, 0.8453, 0.1152], ["W", 0.8548, 0.5108, 0.0535], ["Se", 0.5217, 0.178, 0.9904], ["Se", 0.5194, 0.1778, 0.1177], ["W", 0.0199, 0.8435, 0.0536], ["Se", 0.6874, 0.5104, 0.9896], ["Se", 0.6883, 0.5119, 0.1161], ["W", 0.0205, 0.3441, 0.054], ["Se", 0.6884, 0.0122, 0.9897], ["Se", 0.6867, 0.0096, 0.1174], ["Al", 0.5968, 0.3188, 0.4747], ["Al", 0.0464, 0.4465, 0.3992], ["Mg", 0.3577, 0.7186, 0.8085], ["Al", 0.4473, 0.946, 0.6061], ["O", 0.5898, 0.3256, 0.7784], ["O", 0.5665, 0.4791, 0.2275], ["Al", 0.7664, 0.3826, 0.7808], ["O", 0.7394, 0.9394, 0.587], ["O", 0.638, 0.7747, 0.2386], ["O", 0.1246, 0.7557, 0.2968], ["Al", 0.5033, 0.4045, 0.2928], ["O", 0.2218, 0.8901, 0.4378], ["O", 0.7284, 0.3528, 0.4296], ["Mg", 0.5607, 0.5793, 0.6161], ["Al", 0.5539, 0.5087, 0.4072], ["Al", 0.812, 0.3454, 0.5499], ["O", 0.3033, 0.5433, 0.8588], ["Mg", 0.9248, 0.0417, 0.5926], ["Al", 0.1616, 0.2444, 0.779], ["Al", 0.2086, 0.6876, 0.6876], ["Al", 0.6558, 0.8496, 0.8046], ["Mg", 0.8483, 0.5364, 0.3965], ["Al", 0.3096, 0.0673, 0.4472], ["Mg", 0.4918, 0.8272, 0.2612], ["Al", 0.3113, 0.3252, 0.4751], ["O", 0.6643, 0.3587, 0.5376], ["Al", 0.8075, 0.4937, 0.655], ["O", 0.6124, 0.5841, 0.3093], ["O", 0.532, 0.8884, 0.8263], ["O", 0.4823, 0.6092, 0.3906], ["O", 0.6296, 0.4392, 0.643], ["O", 0.0648, 0.8296, 0.8119], ["Mg", 0.7045, 0.9203, 0.6595], ["Mg", 0.502, 0.0411, 0.821], ["O", 0.9833, 0.1354, 0.5194], ["Al", 0.4224, 0.5134, 0.8293], ["Al", 0.3144, 0.2839, 0.3648], ["O", 0.8651, 0.5388, 0.3207], ["O", 0.1391, 0.6087, 0.8127], ["O", 0.2624, 0.3367, 0.4146], ["Mg", 0.1852, 0.884, 0.358], ["O", 0.7627, 0.1944, 0.5168], ["O", 0.4807, 0.1442, 0.466], ["O", 0.3818, 0.9796, 0.3402], ["Al", 0.1993, 0.6656, 0.2732], ["Al", 0.6897, 0.6496, 0.2497], ["O", 0.0484, 0.0722, 0.7739], ["O", 0.0031, 0.425, 0.5469], ["Mg", 0.0465, 0.8422, 0.7023], ["O", 0.5482, 0.8559, 0.3324], ["O", 0.3025, 0.1242, 0.3796], ["O", 0.3182, 0.92, 0.8564], ["O", 0.3176, 0.7475, 0.392], ["O", 0.2442, 0.3917, 0.52], ["O", 0.3196, 0.3464, 0.3019], ["O", 0.8484, 0.557, 0.8043], ["O", 0.498, 0.1981, 0.8665], ["Al", 0.8899, 0.1931, 0.7999], ["Al", 0.0157, 0.2023, 0.6835], ["Mg", 0.2074, 0.4355, 0.2936], ["Al", 0.2048, 0.9733, 0.836], ["O", 0.5026, 0.2412, 0.2831], ["Mg", 0.0503, 0.0089, 0.5058], ["O", 0.9063, 0.3489, 0.3581], ["O", 0.2267, 0.6343, 0.489], ["O", 0.4442, 0.023, 0.7447], ["O", 0.9061, 0.1826, 0.7332], ["O", 0.0188, 0.4347, 0.8985], ["O", 0.7713, 0.8726, 0.3852], ["O", 0.3281, 0.2697, 0.6102], ["Mg", 0.7338, 0.7278, 0.4961], ["Al", 0.7715, 0.7068, 0.6985], ["O", 0.6848, 0.8886, 0.7367], ["O", 0.8798, 0.6686, 0.6622], ["O", 0.7493, 0.7618, 0.8285], ["O", 0.335, 0.637, 0.2961], ["Al", 0.3314, 0.3365, 0.6724], ["O", 0.8615, 0.7269, 0.2514], ["O", 0.5646, 0.9692, 0.6556], ["O", 0.8138, 0.1311, 0.4236], ["O", 0.5605, 0.9699, 0.4266], ["O", 0.9775, 0.8042, 0.3599], ["Al", 0.1289, 0.4707, 0.8472], ["O", 0.5563, 0.4781, 0.844], ["Al", 0.6309, 0.1907, 0.2751], ["O", 0.3112, 0.8391, 0.6503], ["Al", 0.908, 0.4221, 0.2951], ["O", 0.9154, 0.0274, 0.6701], ["O", 0.0691, 0.3106, 0.8139], ["O", 0.8495, 0.3935, 0.6159], ["Mg", 0.2473, 0.0606, 0.6167], ["Al", 0.8767, 0.9934, 0.7403], ["O", 0.0361, 0.2693, 0.6209], ["Al", 0.1978, 0.7214, 0.4422], ["O", 0.3282, 0.3418, 0.8058], ["Mg", 0.5028, 0.6646, 0.7153], ["O", 0.1852, 0.4764, 0.3646], ["O", 0.0903, 0.0356, 0.5793], ["Al", 0.1436, 0.4667, 0.5046], ["Al", 0.951, 0.7091, 0.3015], ["Al", 0.7065, 0.599, 0.8083], ["O", 0.6572, 0.7283, 0.6624], ["O", 0.5965, 0.6704, 0.5496], ["O", 0.102, 0.0115, 0.8759], ["O", 0.6597, 0.5683, 0.7401], ["O", 0.0742, 0.4914, 0.2691], ["Al", 0.4562, 0.2916, 0.8212], ["O", 0.0939, 0.7085, 0.7264], ["Al", 0.8687, 0.8033, 0.407], ["O", 0.2114, 0.0102, 0.6888], ["O", 0.3616, 0.7337, 0.7267], ["Al", 0.7056, 0.9503, 0.4255], ["O", 0.6863, 0.8723, 0.4841], ["O", 0.3145, 0.7708, 0.2254], ["Al", 0.4606, 0.9043, 0.3726], ["O", 0.3166, 0.1153, 0.7976], ["O", 0.4941, 0.8958, 0.5491], ["Al", 0.6127, 0.8355, 0.5464], ["O", 0.5013, 0.3629, 0.3642], ["O", 0.7671, 0.4056, 0.7135], ["O", 0.9223, 0.8443, 0.47], ["Mg", 0.5153, 0.2814, 0.5964], ["Al", 0.7564, 0.2352, 0.3924], ["O", 0.7867, 0.3068, 0.2552], ["Mg", 0.625, 0.7436, 0.3424], ["O", 0.4986, 0.4035, 0.4655], ["O", 0.4242, 0.2685, 0.7054], ["O", 0.2418, 0.1456, 0.4851], ["Al", 0.0354, 0.6711, 0.7908], ["Al", 0.4432, 0.9038, 0.7035], ["Al", 0.345, 0.621, 0.3659], ["Al", 0.5982, 0.3973, 0.7146], ["Al", 0.02, 0.4163, 0.6146], ["O", 0.4181, 0.5081, 0.6691], ["O", 0.7933, 0.2677, 0.8131], ["O", 0.1269, 0.5419, 0.653], ["O", 0.5747, 0.0327, 0.2426], ["Mg", 0.5653, 0.0417, 0.4971], ["O", 0.4996, 0.6577, 0.7908], ["Al", 0.4596, 0.158, 0.3457], ["O", 0.7326, 0.6219, 0.42], ["O", 0.6277, 0.1743, 0.3457], ["O", 0.1815, 0.28, 0.7099], ["O", 0.8244, 0.0162, 0.8137], ["O", 0.0253, 0.3588, 0.4564], ["Mg", 0.9418, 0.9122, 0.8233], ["Mg", 0.1651, 0.2407, 0.5696], ["O", 0.8899, 0.8378, 0.7368], ["Al", 0.9022, 0.1993, 0.4834], ["Al", 0.3437, 0.0978, 0.7309], ["O", 0.0395, 0.5958, 0.4146], ["O", 0.426, 0.085, 0.5937], ["H", 0.6148, 0.0515, 0.2087], ["H", 0.2983, 0.8344, 0.2073], ["H", 0.7102, 0.8512, 0.221], ["H", 0.5638, 0.433, 0.1961], ["H", 0.3193, 0.8869, 0.8902], ["H", 0.9307, 0.4179, 0.8886], ["H", 0.1294, 0.093, 0.8946], ["H", 0.5665, 0.2485, 0.8916]]}, "structure_after_r2scan": {"lattice_angstrom": [[11.424, 0.0, 0.0], [-5.712, 9.894, 0.0], [0.0, 0.0, 26.074]], "sites_fractional": [["W", 0.2017, 0.6046, 0.0486], ["Se", 0.8673, 0.2699, 0.9857], ["Se", 0.8681, 0.2717, 0.1141], ["W", 0.3682, 0.9372, 0.0487], ["Se", 0.0348, 0.6057, 0.9852], ["Se", 0.0357, 0.6045, 0.1134], ["W", 0.2022, 0.1049, 0.0494], ["Se", 0.8698, 0.7722, 0.9844], ["Se", 0.8669, 0.7703, 0.113], ["W", 0.3683, 0.4379, 0.0485], ["Se", 0.0351, 0.1066, 0.9862], ["Se", 0.0347, 0.1043, 0.1133], ["W", 0.5358, 0.7713, 0.0474], ["Se", 0.2006, 0.4371, 0.9851], ["Se", 0.2029, 0.4393, 0.1133], ["W", 0.5347, 0.2713, 0.0485], ["Se", 0.2008, 0.9375, 0.9855], ["Se", 0.2022, 0.9377, 0.1134], ["W", 0.7019, 0.605, 0.0479], ["Se", 0.3673, 0.2707, 0.9845], ["Se", 0.3692, 0.2723, 0.1129], ["W", 0.8684, 0.9374, 0.0489], ["Se", 0.5346, 0.6036, 0.9835], ["Se", 0.5355, 0.6056, 0.1116], ["W", 0.7023, 0.1047, 0.0495], ["Se", 0.3675, 0.771, 0.9838], ["Se", 0.3709, 0.7708, 0.1115], ["W", 0.869, 0.4377, 0.0492], ["Se", 0.5358, 0.1038, 0.985], ["Se", 0.5343, 0.1046, 0.1126], ["W", 0.0346, 0.7711, 0.0496], ["Se", 0.7027, 0.4374, 0.9844], ["Se", 0.7014, 0.4383, 0.1123], ["W", 0.0345, 0.2723, 0.0498], ["Se", 0.7035, 0.9397, 0.9843], ["Se", 0.7012, 0.9366, 0.1125], ["Al", 0.5924, 0.3355, 0.4759], ["Al", 0.0405, 0.4642, 0.3986], ["Mg", 0.3592, 0.7285, 0.8094], ["Al", 0.4436, 0.961, 0.6086], ["O", 0.5924, 0.3407, 0.7809], ["O", 0.5749, 0.4936, 0.2266], ["Al", 0.7699, 0.4014, 0.7836], ["O", 0.7378, 0.9575, 0.589], ["O", 0.6188, 0.785, 0.2298], ["O", 0.1118, 0.7682, 0.2954], ["Al", 0.503, 0.4271, 0.2926], ["O", 0.2174, 0.9079, 0.438], ["O", 0.7211, 0.3697, 0.4294], ["Mg", 0.5607, 0.5975, 0.6177], ["Al", 0.5469, 0.5298, 0.41], ["Al", 0.8074, 0.3595, 0.5514], ["O", 0.3051, 0.5577, 0.8608], ["Mg", 0.9235, 0.0623, 0.5938], ["Al", 0.1643, 0.26, 0.7805], ["Al", 0.205, 0.7026, 0.6903], ["Al", 0.6567, 0.8677, 0.807], ["Mg", 0.8411, 0.5538, 0.3958], ["Al", 0.3075, 0.0859, 0.4471], ["Mg", 0.4814, 0.8411, 0.2596], ["Al", 0.3068, 0.3421, 0.4757], ["O", 0.6621, 0.3762, 0.5387], ["Al", 0.8074, 0.5085, 0.6573], ["O", 0.5994, 0.6098, 0.3051], ["O", 0.5285, 0.9009, 0.8283], ["O", 0.477, 0.6308, 0.3914], ["O", 0.6293, 0.4545, 0.6458], ["O", 0.0638, 0.8454, 0.8181], ["Mg", 0.7046, 0.9372, 0.6617], ["Mg", 0.4948, 0.0514, 0.8252], ["O", 0.98, 0.154, 0.5197], ["Al", 0.4244, 0.528, 0.8314], ["Al", 0.3188, 0.31, 0.3649], ["O", 0.8537, 0.5555, 0.3197], ["O", 0.1411, 0.628, 0.8182], ["O", 0.2648, 0.3605, 0.4151], ["Mg", 0.1724, 0.8841, 0.3586], ["O", 0.7581, 0.2106, 0.5171], ["O", 0.4765, 0.1604, 0.4685], ["O", 0.3683, 0.988, 0.3402], ["Al", 0.189, 0.681, 0.2713], ["Al", 0.6805, 0.6708, 0.2463], ["O", 0.0494, 0.0879, 0.7763], ["O", 0.9987, 0.4384, 0.5483], ["Mg", 0.0471, 0.8588, 0.7045], ["O", 0.541, 0.872, 0.3306], ["O", 0.3104, 0.1523, 0.381], ["O", 0.3184, 0.9451, 0.8639], ["O", 0.3101, 0.7624, 0.3919], ["O", 0.2397, 0.4083, 0.5207], ["O", 0.317, 0.3658, 0.3014], ["O", 0.8496, 0.5761, 0.8068], ["O", 0.5028, 0.2165, 0.8698], ["Al", 0.893, 0.2109, 0.8016], ["Al", 0.0156, 0.2184, 0.6854], ["Mg", 0.2007, 0.451, 0.2922], ["Al", 0.2038, 0.9926, 0.84], ["O", 0.4973, 0.2583, 0.2846], ["Mg", 0.0475, 0.0276, 0.5068], ["O", 0.8978, 0.3675, 0.3582], ["O", 0.2173, 0.6501, 0.49], ["O", 0.4414, 0.0364, 0.7473], ["O", 0.9054, 0.1977, 0.735], ["O", 0.0186, 0.4357, 0.9007], ["O", 0.7668, 0.8926, 0.3865], ["O", 0.3278, 0.2871, 0.6122], ["Mg", 0.7309, 0.7482, 0.4973], ["Al", 0.7724, 0.7223, 0.7005], ["O", 0.6863, 0.9049, 0.7391], ["O", 0.8806, 0.6833, 0.6641], ["O", 0.7486, 0.7797, 0.8313], ["O", 0.3254, 0.6548, 0.2948], ["Al", 0.3326, 0.3536, 0.6746], ["O", 0.8522, 0.7503, 0.2515], ["O", 0.5604, 0.9811, 0.6578], ["O", 0.8083, 0.1497, 0.424], ["O", 0.5533, 0.9844, 0.4265], ["O", 0.9683, 0.8181, 0.3602], ["Al", 0.131, 0.485, 0.8494], ["O", 0.559, 0.4949, 0.8462], ["Al", 0.6248, 0.2071, 0.275], ["O", 0.3066, 0.8534, 0.6525], ["Al", 0.8999, 0.4401, 0.2948], ["O", 0.9165, 0.0435, 0.6719], ["O", 0.0733, 0.3282, 0.8142], ["O", 0.8447, 0.4061, 0.6173], ["Mg", 0.245, 0.0777, 0.6189], ["Al", 0.8777, 0.0084, 0.7423], ["O", 0.0345, 0.2855, 0.6227], ["Al", 0.1925, 0.7384, 0.4428], ["O", 0.3304, 0.3563, 0.808], ["Mg", 0.5042, 0.6805, 0.717], ["O", 0.1783, 0.4913, 0.3636], ["O", 0.0897, 0.0552, 0.5803], ["Al", 0.1384, 0.4826, 0.5052], ["Al", 0.9394, 0.7258, 0.3005], ["Al", 0.7084, 0.6178, 0.8106], ["O", 0.659, 0.7449, 0.6643], ["O", 0.5946, 0.6897, 0.5515], ["O", 0.1041, 0.0352, 0.8792], ["O", 0.6606, 0.5844, 0.7424], ["O", 0.0651, 0.507, 0.2684], ["Al", 0.4601, 0.3086, 0.8242], ["O", 0.0956, 0.7275, 0.7309], ["Al", 0.8637, 0.8221, 0.408], ["O", 0.2117, 0.0282, 0.6914], ["O", 0.3588, 0.747, 0.7285], ["Al", 0.7005, 0.9691, 0.427], ["O", 0.6821, 0.8929, 0.4858], ["O", 0.303, 0.7914, 0.2241], ["Al", 0.4542, 0.9187, 0.3721], ["O", 0.3189, 0.1312, 0.8011], ["O", 0.4901, 0.9119, 0.5512], ["Al", 0.6105, 0.8545, 0.5486], ["O", 0.5045, 0.3977, 0.3638], ["O", 0.7693, 0.4224, 0.716], ["O", 0.9185, 0.8635, 0.4708], ["Mg", 0.5145, 0.298, 0.5986], ["Al", 0.7489, 0.252, 0.3926], ["O", 0.7796, 0.3235, 0.2551], ["Mg", 0.6207, 0.7636, 0.3436], ["O", 0.4946, 0.421, 0.4671], ["O", 0.4246, 0.2854, 0.7082], ["O", 0.2378, 0.1633, 0.4847], ["Al", 0.0363, 0.6891, 0.7952], ["Al", 0.4396, 0.9176, 0.7058], ["Al", 0.3375, 0.6367, 0.3647], ["Al", 0.5995, 0.4127, 0.7175], ["Al", 0.0159, 0.431, 0.6163], ["O", 0.4178, 0.5251, 0.6706], ["O", 0.8057, 0.2938, 0.8169], ["O", 0.1184, 0.557, 0.6557], ["O", 0.5605, 0.0479, 0.2429], ["Mg", 0.5596, 0.0557, 0.4982], ["O", 0.4991, 0.6706, 0.792], ["Al", 0.4499, 0.1643, 0.3439], ["O", 0.7264, 0.6421, 0.4209], ["O", 0.6191, 0.1845, 0.3457], ["O", 0.1819, 0.296, 0.7116], ["O", 0.8253, 0.0343, 0.8162], ["O", 0.0206, 0.3775, 0.4562], ["Mg", 0.9415, 0.931, 0.8272], ["Mg", 0.1654, 0.2597, 0.5714], ["O", 0.8907, 0.853, 0.7389], ["Al", 0.8985, 0.2176, 0.4837], ["Al", 0.3436, 0.1142, 0.7339], ["O", 0.0348, 0.615, 0.4131], ["O", 0.4243, 0.1014, 0.5964], ["H", 0.5671, 0.0631, 0.2062], ["H", 0.2838, 0.8562, 0.2084], ["H", 0.6816, 0.8582, 0.2081], ["H", 0.5876, 0.4447, 0.1991], ["H", 0.287, 0.8633, 0.8832], ["H", 0.9265, 0.3933, 0.8884], ["H", 0.1302, 0.1237, 0.892], ["H", 0.5787, 0.2708, 0.8917]]}, "definitions": "The barrier for holes is the channel's valence edge less the insulator's, and that for electrons is the insulator's conduction edge less the channel's. By our own rule, the glass's valence edge passes over one filled level for every 20 anions, which in oxides usually puts it 0.2 to 0.7 eV under the highest, and with nitrogen can put it further. Its conduction edge passes over up to as many empty levels that are spread over fewer than ten atoms.", "run_times": ["r²SCAN and HSE06 on the channel in our DFT code, 2 runs (3 to 12 atoms): 24 to 45 s each on 16 vCPUs (AMD EPYC, Intel Xeon).", "melt, quench and vibrations of the glass with PET-MAD, 6 runs (127 atoms): 1,155 to 2,069 s each on 4 vCPUs (AMD EPYC, Intel Xeon).", "r²SCAN relaxation of the glass in our DFT code, 6 runs (127 atoms): 81 to 301 s each on 16 vCPUs (AMD EPYC, Intel Xeon).", "levels of the glass in our DFT code, once with HSE06 and twice with dielectric-dependent PBE0, 6 runs (127 atoms): 262 to 543 s each on 16 vCPUs (Intel Xeon).", "melt and quench of the film with PET-MAD, 16 runs (160 atoms): 1,743 to 3,403 s each on 4 vCPUs (AMD EPYC, Intel Xeon).", "relaxation of the sheet on the film with PET-MAD and D3, 16 runs (196 atoms): 512 to 1,258 s each on 4 vCPUs (AMD EPYC).", "r²SCAN+rVV10 relaxation of the stack in our DFT code, 16 runs (196 atoms): 67 to 188 s each on 16 vCPUs (AMD EPYC, Intel Xeon)."]}